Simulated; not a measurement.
{"formula": "Ba2SnTe3", "space_group": "C2/c", "property": "effective masses", "method": {"name": "r²SCAN+rVV10 without spin–orbit coupling or phonons, as the bare bands' conductivity masses, averaged over each edge's carriers at 300 K", "program": "The DFT code and BoltzTraP2 26.3.1", "known_error": "In our tests against HSE06 with spin–orbit coupling, r²SCAN's mean masses were 8% off for the electrons of 12 semiconductors and 13% off for the holes of nine, which were mostly too light."}, "notes": ["A carrier's mass is the harmonic mean over directions.", "The distance to the next band is the least at one k-point, among the states within 0.1 eV of the edge.", "Spin–orbit coupling on its heavy atoms can change the masses markedly.", "Coordinates of k are in the reciprocal axes of the conventional cell.", "The remaining notes are on the crystal's structure and ground state.", "The gap in r²SCAN+rVV10 is typically 20 to 30% too narrow, by our tests."], "values": {"electron_mass_mₑ": 0.32, "electron_masses_by_direction_mₑ": {"along b": 0.13, "at 10° from c": 1.0, "at 10° from the normal to the bc plane": 2.3}, "electron_density_of_states_mass_mₑ": 1.5, "effective_density_of_conduction_states_at_300_K_per_cm3": 4.8e+19, "conduction_bottom_at": "zone-boundary point k = (0.5, 0.5, 0)", "distance_to_the_next_conduction_band_eV": 0.08, "hole_mass_mₑ": 1.7, "hole_masses_by_direction_mₑ": {"along b": 0.88, "at 7° from c": 2.6, "at 7° from the normal to the bc plane": 4.9}, "hole_density_of_states_mass_mₑ": 4.0, "effective_density_of_valence_states_at_300_K_per_cm3": 2e+20, "valence_top_at": "zone-boundary point k = (0.5, 0.5, −0.5)", "distance_to_the_next_valence_band_eV": 0.0}, "structure": {"cell": {"a": 15.257, "b": 6.917, "c": 9.625, "beta": 108.39}, "sites": [["Ba", "8f", 0.1691, 0.0009, 0.0845], ["Sn", "4e", 0, 0.474, 0.25], ["Te", "4e", 0, 0.0443, 0.25], ["Te", "8f", 0.155, 0.4994, 0.5776]], "relaxed_in": "r²SCAN+rVV10", "starting_structure": "a calculated one from the Alexandria database"}, "ground_state": {"method": "r²SCAN+rVV10", "program": "dft", "energy_above_hull_meV_per_atom": 51, "magnetic_order": "none"}, "run_times": {"this_property": ["r²SCAN+rVV10 single point with band energies, 6 runs (12 atoms, 30 k-points): from 13 s (bands at 36 k-points) to 42 s (bands at 320 k-points) on 16 vCPUs (AMD EPYC), summing to 3.0 min.", "BoltzTraP2, band interpolation and Boltzmann transport (12 atoms, 7 bands, 797 irreducible k-points): 34 s on 4 vCPUs (AMD EPYC).", "Together these used 50 vCPU-minutes."]}}